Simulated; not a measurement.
{"film": "amorphous InGaZnO₄ (cooled at 3 K/ps)", "defect": "one H in an oxygen vacancy", "method": "Plane-wave PAW DFT in VASP 6.6.1, with the potentials In_d, Ga_d_GW, Zn, O and H, at 450 eV, in a periodic amorphous cell of about 72 metal atoms, made self-consistent at the one k-point (¼, ¼, ¼). Each run begins with a rough one in PBEsol, which in a charged cell gives a BRMIX warning, as it starts from neutral atoms. Every run is a single point at a structure that r²SCAN relaxed in our DFT code, in a cell that a learned potential had quenched. A defect's structure is a minimum from a search about one site. It needn't be the lowest there, nor its charge the stable one. The cell has one defect for about 100 O, and a uniform background cancels any charge. Its O are matched to the perfect film's by the least movement, which also names any vacant site, and a distance from the defect is from the nearest of that site and its H. r²SCAN and LAK are meta-GGAs, and HSE06 is a screened hybrid. A hyperfine coupling, as ESR or ENDOR sees it, is between the cell's one unpaired electron and a nucleus, with the atoms at rest, scalar relativity and no spin–orbit coupling. It has an isotropic (Fermi contact) part and a dipolar one, and its principal values include both. The core's polarisation is included for O, and left out for the metals. The nuclear g-factors are 5.586 for ¹H, −0.758 for ¹⁷O, 1.231 for ¹¹⁵In, 1.344 for ⁶⁹Ga and 0.350 for ⁶⁷Zn, from PySCF's table. An atom's spin is that within its own sphere, so the atoms' spins add up to less than one, and H's small sphere holds only about 37% of a neutral H atom's. The spread is the share of the atoms over which the spin lies, by the participation ratio of their spins' sizes. The pattern's standard deviation is that in field of all the ESR lines together, resolved splittings included, from the couplings of all the cell's In, Ga and H, taken as those isotopes, over all directions, at a g of 2 and in a much greater field. It isn't one line's width, and where one nucleus gives most of it, ESR may see separate lines. In, Ga and Zn count as bonded to O within 2.65, 2.35 and 2.5 Å, and to H within 2.45, 2.2 and 2.25, and H to O within 1.3.", "film's_making": "The film is modelled by 8 cubic, periodic and stoichiometric cells of 168 atoms, with no surface and no hydrogen of their own. A learned potential cooled each from a melt, at 3 K/ps from 1,900 to 700 K, at no pressure. r²SCAN relaxed the cells to zero pressure, though a cube keeps a shear stress of about 1 GPa, and aged them: it put a vacancy (neutral, and +2) or a proton at each O, or a hydride beside each metal atom, relaxed, undid that and relaxed again, and kept any form that was over 0.04 eV lower with no O–O or metal–metal bond. A wider search can still find lower ones. A sputtered or ALD film isn't made so, and its structure may differ.", "known_errors": "Such a form is almost never the stable one, and many sites have none. Of about 2,100, 99% lay over the mean of the two neighbouring charges in HSE06, and a neutral H atom by 1.7 to 3.2 eV. In eight small radicals in r²SCAN, each element's largest principal values were on average within 3% of those of PySCF with all electrons. In another, whose spin lies in a p orbital of O, r²SCAN's isotropic part there was 50% too large, and HSE06's 4%. At a Zn with spin in its d shell, the core's term that is left out can exceed the isotropic coupling. In six defects' cells in r²SCAN, four k-points moved the largest isotropic coupling by at most 3%, though in three the gap closed, so a larger cell, which wasn't tried, might not hold the electron so. LAK's and HSE06's values are at r²SCAN's structure, and would differ at their own. No second code has repeated a film.", "lab_check": "Against the largest principal values at ten nuclei, of interstitial Zn in ZnSe, H in CaF₂, muonium in MgO and the radicals ZnH, GaO and InO, HSE06's median miss was 5%, with eight within 30%, which passes our bars of 15% and three quarters. r²SCAN's was 5%, and LAK's 6%. But the only Ga and In among them, in GaO and InO, were 46 and 68% too small in HSE06, 30 and 44% in r²SCAN, and 10 and 12% in LAK. We found no measured coupling of a vacancy, or in a film.", "series": "Hyperfine couplings: single H atoms in oxygen vacancies in amorphous InGaZnO₄ (cooled at 3 K/ps)", "cell": {"name": "cell 1, site 120", "atoms_with_no_defect": "In24 Ga24 Zn24 O96", "side_Å": 12.86, "film's_density_g/cm³": 5.88}, "charge": "0", "hydrogen_is": "H on metal", "metals_about_the_vacant_site_in_the_perfect_film": "InGaZn2", "atoms_within_4_Å_of_the_defect_or_described_below,_by_their_numbers_in_this_cell,_xyz_in_Å": "the vacant site: 0.82 0.31 -1.54; H 167: 0.00 0.00 0.00; Ga 40: -0.81 -1.40 0.07; Zn 70: 0.03 1.91 -0.43; Ga 27: 1.17 -1.56 -2.19; In 5: 1.61 1.45 -3.09; O 156: -0.50 1.52 1.91; O 122: 0.19 2.70 -2.25; O 119: 0.09 -2.54 -1.07; In 11: 1.57 1.03 2.09; O 108: -2.58 -1.16 -0.38; O 80: -1.92 2.22 -0.34; O 107: -0.47 -2.58 1.48; O 132: 2.93 -1.85 -1.76; O 134: 1.54 2.65 0.59; Zn 59: -1.58 0.14 2.69; O 160: 2.99 0.19 -3.94; O 87: 3.32 2.35 -1.86; O 123: -2.14 0.83 -2.83; O 86: 0.92 -0.65 3.08; Zn 66: -3.22 0.71 -0.04; O 73: 0.83 -2.01 -3.90; Zn 62: 3.42 -1.18 -0.06; O 145: 0.21 0.85 -4.82; O 117: 3.25 0.43 0.96; Ga 28: -1.81 2.79 1.47; Zn 71: 3.50 2.15 0.18; Ga 38: -1.55 0.38 -4.50; O 165: -3.22 1.23 1.81; In 2: -0.81 -3.17 -4.43", "about_this_form": ["A wider search in r²SCAN has since found a lower form at this site and charge."], "electrons": "one more than O²⁻, OH⁻, H⁻ and H₂ need", "spin's_spread": {"r²SCAN": 0.047, "LAK": 0.047, "HSE06": 0.043}, "atom_with_the_most_spin_in_its_sphere": {"r²SCAN": "Ga 27", "LAK": "Ga 27", "HSE06": "Ga 27"}, "nuclei,_which_are_any_H_and_the_atoms_with_the_most_spin_or_contact_density": [{"nucleus": "¹H of atom 167", "neighbours_(and_how_many_O_each_metal_has)": "Ga at 1.62 Å (3 O), Zn at 1.96 Å (4 O); nearest O at 2.50 and 2.75 Å", "spin_in_s,_p_and_d": {"r²SCAN": "0.009 0.001 0.000", "LAK": "0.009 0.001 0.000", "HSE06": "0.008 0.001 0.000"}, "isotropic_coupling_MHz": {"r²SCAN": 37.1, "LAK": 37.7, "HSE06": 29.6}, "principal_values_MHz": {"r²SCAN": [32.9, 35.2, 43.1], "LAK": [33.6, 35.8, 43.8], "HSE06": [25.2, 27.4, 36.2]}}, {"nucleus": "⁶⁹Ga of atom 27", "neighbours": "O at 1.79, 1.84 and 1.84 Å; nearest metal Ga at 3.01 Å", "from_the_defect_Å": 2.02, "in_the_perfect_film": "O at 1.81, 1.83, 1.83 and 1.85 Å; nearest metal Ga at 3.06 Å", "moved_from_there_Å": 0.22, "spin_in_s,_p_and_d": {"r²SCAN": "0.065 0.089 0.010", "LAK": "0.066 0.089 0.009", "HSE06": "0.064 0.090 0.012"}, "isotropic_coupling_MHz": {"r²SCAN": 1235, "LAK": 1267, "HSE06": 1200}, "principal_values_MHz": {"r²SCAN": [1175, 1176, 1354], "LAK": [1202, 1203, 1396], "HSE06": [1139, 1140, 1321]}}, {"nucleus": "¹⁷O of atom 160", "neighbours_(and_how_many_O_each_metal_has)": "Zn at 1.92 Å (4 O), In at 2.05 Å (5 O), In at 2.13 Å (6 O)", "from_the_defect_Å": 3.24, "in_the_perfect_film": "Zn at 1.98 Å (4 O), In at 2.13 Å (6 O), Ga at 2.18 Å (5 O), In at 2.20 Å (6 O)", "moved_from_there_Å": 0.27, "spin_in_s,_p_and_d": {"r²SCAN": "0.004 0.082 0.000", "LAK": "0.004 0.080 0.000", "HSE06": "0.005 0.080 0.000"}, "isotropic_coupling_MHz": {"r²SCAN": -37.3, "LAK": -39.2, "HSE06": -36.0}, "principal_values_MHz": {"r²SCAN": [-20.9, -21.5, -69.4], "LAK": [-24.1, -24.6, -68.9], "HSE06": [-19.7, -20.3, -68.1]}}, {"nucleus": "¹¹⁵In of atom 5", "neighbours": "O at 2.05, 2.07, 2.18, 2.29 and 2.31 Å; nearest metal Ga at 3.11 Å", "from_the_defect_Å": 2.08, "in_the_perfect_film": "O at 2.09, 2.10, 2.13, 2.18, 2.23 and 2.25 Å; nearest metal Zn at 3.03 Å", "moved_from_there_Å": 0.17, "spin_in_s,_p_and_d": {"r²SCAN": "0.023 0.029 0.017", "LAK": "0.021 0.030 0.016", "HSE06": "0.026 0.031 0.017"}, "isotropic_coupling_MHz": {"r²SCAN": 682, "LAK": 601, "HSE06": 711}, "principal_values_MHz": {"r²SCAN": [638, 646, 763], "LAK": [555, 560, 687], "HSE06": [664, 669, 798]}}, {"nucleus": "¹⁷O of atom 73", "neighbours_(and_how_many_O_each_metal_has)": "Ga at 1.79 Å (3 O), In at 2.08 Å (5 O), In at 2.13 Å (6 O)", "from_the_defect_Å": 3.31, "in_the_perfect_film": "Ga at 1.81 Å (4 O), In at 2.08 Å (5 O), In at 2.12 Å (6 O)", "moved_from_there_Å": 0.22, "spin_in_s,_p_and_d": {"r²SCAN": "0.004 0.049 0.000", "LAK": "0.004 0.052 0.000", "HSE06": "0.004 0.047 0.000"}, "isotropic_coupling_MHz": {"r²SCAN": -31.5, "LAK": -33.5, "HSE06": -30.0}, "principal_values_MHz": {"r²SCAN": [-21.3, -21.5, -51.7], "LAK": [-23.2, -23.6, -53.8], "HSE06": [-20.1, -20.3, -49.6]}}, {"nucleus": "⁶⁹Ga of atom 40", "neighbours": "O at 1.84, 1.84 and 1.87 Å; H at 1.62 Å; nearest metal Ga at 3.01 Å", "from_the_defect_Å": 1.62, "in_the_perfect_film": "O at 1.84, 1.85, 1.85 and 1.87 Å; nearest metal Zn at 2.96 Å", "moved_from_there_Å": 0.22, "spin_in_s,_p_and_d": {"r²SCAN": "0.007 0.009 0.001", "LAK": "0.007 0.009 0.001", "HSE06": "0.007 0.008 0.001"}, "isotropic_coupling_MHz": {"r²SCAN": 142, "LAK": 141, "HSE06": 137}, "principal_values_MHz": {"r²SCAN": [135, 136, 155], "LAK": [134, 135, 154], "HSE06": [130, 131, 149]}}, {"nucleus": "¹¹⁵In of atom 2", "neighbours": "O at 2.06, 2.08, 2.12, 2.16 and 2.24 Å; nearest metal Ga at 3.13 Å", "from_the_defect_Å": 4.81, "in_the_perfect_film": "O at 2.06, 2.08, 2.13, 2.16 and 2.26 Å; nearest metal Ga at 3.17 Å", "moved_from_there_Å": 0.2, "spin_in_s,_p_and_d": {"r²SCAN": "0.001 0.001 0.000", "LAK": "0.001 0.001 0.000", "HSE06": "0.001 0.001 0.000"}, "isotropic_coupling_MHz": {"r²SCAN": 36.2, "LAK": 26.5, "HSE06": 33.9}, "principal_values_MHz": {"r²SCAN": [34.4, 34.6, 39.5], "LAK": [24.7, 25.0, 29.8], "HSE06": [32.1, 32.3, 37.2]}}], "ESR_pattern's_standard_deviation_mT": {"whole": {"r²SCAN": 86.3, "LAK": 80.5, "HSE06": 87.9}, "without_the_nucleus_that_adds_most": {"r²SCAN": 50.2, "LAK": 51.3, "HSE06": 48.6}}, "run_times": ["r²SCAN single point with spin, and hyperfine couplings, in VASP (168 atoms): 1,473 s on 16 vCPUs (AMD EPYC).", "LAK single point with spin, and hyperfine couplings, in VASP (168 atoms): 1,597 s on 16 vCPUs (Intel Xeon).", "HSE06 single point with spin, and hyperfine couplings, in VASP (168 atoms): 4,533 s on 32 vCPUs (AMD EPYC)."]}